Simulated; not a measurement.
{"formula": "Zr2CuIn", "space_group": "P4/mmm", "property": "plasma frequency and Fermi velocity", "method": {"name": "r²SCAN", "program": "The DFT code and BoltzTraP2 26.3.1", "known_error": "In our tests on 28 metals, its plasma frequencies missed the measured ones by 13% in the median and were mostly too high, most of all in the magnets Fe and FeSn, at 1.7 and 2.6 times the measured."}, "notes": ["BoltzTraP2 interpolated the bands from 252 irreducible k-points. The sums over the Fermi surface are at 300 K, without spin–orbit coupling. The plasma frequency is Drude's, unscreened. All electrons are taken to have one mean free path λ, which isn't calculated. Correlations that make electrons heavier are left out."], "values": {"plasma_frequency_eV": 3.66, "rms_fermi_velocity_1e5_m_per_s": 4.16, "resistivity_times_mean_free_path_1e-16_ohm_m2": 16.7, "lowest_plasma_frequency_eV": 3.44, "highest_plasma_frequency_eV": 3.77, "resistivity_times_mean_free_path_along_best_axis_1e-16_ohm_m2": 13.9, "resistivity_times_mean_free_path_along_worst_axis_1e-16_ohm_m2": 28.2}, "structure": {"cell": {"a": 3.123, "c": 7.991}, "sites": [["Zr", "2g", 0, 0, 0.2225], ["Cu", "1c", 0.5, 0.5, 0], ["In", "1d", 0.5, 0.5, 0.5]], "relaxed_in": "r²SCAN", "starting_structure": "a calculated one from the Alexandria database"}, "ground_state": {"method": "r²SCAN", "program": "dft", "energy_above_hull_meV_per_atom": 86, "magnetic_order": "none"}, "notes_on_the_results": {"notes": ["The plasma frequency is 3.77 eV in the ab plane and 3.44 along c, with a root mean square of 3.66. On their own k-mesh, these sums have 0.58 states per eV and atom at the Fermi level.", "The resistivity times λ is 13.9 × 10⁻¹⁶ Ω m² in the ab plane and 28.2 along c, with a harmonic mean of 16.7."]}, "run_times": {"this_property": ["r²SCAN single point with band energies, 3 runs (4 atoms, 588 k-points): from 17 s (bands at 105 k-points) to 21 s (bands at 252 k-points) on 4 vCPUs (Intel Xeon), summing to 57 s.", "BoltzTraP2, band interpolation and Boltzmann transport, 2 runs (4 atoms, 5 bands): 6 s (105 irreducible k-points) and 6 s (252 irreducible k-points) on 4 vCPUs (AMD EPYC).", "Together these used 4.6 vCPU-minutes."]}}